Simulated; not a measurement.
{"formula": "AlN", "space_group": "P6_3mc", "property": "point defect", "of": {"defect": "P on Al's site"}, "method": {"name": "DD-RSH-CAM supercell at one k-point, with the atoms relaxed from where r²SCAN left them after a search in PBEsol, and corrected for its size, with r²SCAN's changes of energy in a larger supercell of 156 atoms", "program": "VASP 6.6.1, with our DFT code for the band gap and the permittivities, and pydefect 0.10.1 for the correction", "known_error": "This sort of defect wasn't checked systematically, but donors' levels deeper than 0.1 eV were 0.4 eV from measured ones on average, and anion vacancies' 0.2 eV; those tests had no larger supercell and no relaxation in the hybrid. This method failed a later check on impurities of many sorts, though it would have passed without the cases in Ge. It missed 6 of 24 measured levels, and we allowed at most a fifth. With each missed one put at a band edge, it was off by 19% of the gap on average, and a guess of mid-gap by 28%. That leaves out 82 more, which it hadn't settled or hadn't been run for. Of the 17 in hosts other than Ge it missed 3, and was off by 14%, against that guess's 25%."}, "notes": ["Charges from +2 to −4 were calculated, in a supercell of 64 atoms whose images lie 9.6 Å apart. There, at one mean-value k-point, away from Γ, VASP relaxed 27 defect structures with PBEsol, and then, with r²SCAN, the best at each charge that the defect held. A relaxation stops, often at its first step in the second functional, once it is predicted to gain under 4 meV more in the first or 8 meV in the second, and that gain is counted. One that runs out of steps may have up to 50 meV left. The size correction (after Kumagai and Oba) uses a static permittivity of 7.7 to 9.1 by axis.", "Only the nearest neighbours are listed, so longer bonds may be left out.", "The remaining notes are on the crystal's structure and ground state.", "The gap in r²SCAN is typically 20 to 30% too narrow, by our tests."], "caution": "Some of these results are doubtful; see the notes after them.", "structure": {"cell": {"a": 3.107, "c": 4.979}, "sites": [["Al", "2b", "1/3", "2/3", 0], ["N", "2b", "1/3", "2/3", 0.3816]], "relaxed_in": "r²SCAN", "starting_structure": "a measured one from the Crystallography Open Database"}, "values": {"host_band_gap_eV": 6.47, "stable_charges": [2, 0, -2, -4], "further_charges_may_be_stable": true, "transition_levels": [{"charges": "+2/0", "above_valence_band_eV": 4.73, "below_conduction_band_eV": 1.74}, {"charges": "0/-2", "above_valence_band_eV": 5.4, "below_conduction_band_eV": 1.07}, {"charges": "-2/-4", "above_valence_band_eV": 6.2, "below_conduction_band_eV": 0.27}]}, "ground_state": {"method": "r²SCAN", "program": "our DFT code", "energy_above_hull_meV_per_atom": 0, "magnetic_order": "none"}, "notes_on_the_results": {"notes": ["VASP then relaxed the perfect cell and seven of the defect's structures in DD-RSH-CAM, on the same lattice. The perfect cell's atoms hardly moved. The valence-band top is the perfect cell's highest level, moved by r²SCAN's step from its k-point to the true top, and the gap of 6.5 eV is DD-RSH-CAM's by our DFT code. DD-RSH-CAM's share of exact exchange falls from 100% at short range to 24% at long range, which is the inverse of the crystal's electronic permittivity, and is half way between at 0.3 Å.", "With r²SCAN, VASP also relaxed the states that are stable or nearly so in a larger supercell, of 156 atoms whose images lie 12.3 Å apart, and corrected them likewise. That changed their energies by −0.04 eV at +2, −0.03 eV at +1, +0.16 eV at 0, +0.12 eV at −1, +0.15 eV at −2, +0.14 eV at −3 and +0.27 eV at −4. DD-RSH-CAM wasn't run in that cell, and its energies at those charges are given the same changes.", "As the Fermi level rises through the gap, the defect's charge goes from +2 to 0, then −2, then −4. (+2/0) lies 4.73 eV above the valence-band top and 1.74 eV below the conduction-band bottom. It takes more than one electron at once (negative U), and there the charge +1 lies 0.83 eV higher. (0/−2) lies 5.40 eV above the valence-band top and 1.07 eV below the conduction-band bottom. It takes more than one electron at once (negative U), and there the charge −1 lies 0.20 eV higher. (−2/−4) lies 6.20 eV above the valence-band top and 0.27 eV below the conduction-band bottom. It takes more than one electron at once, but there the charge −3 lies 0.10 eV higher, so near that a negative U isn't shown.", "Counting from the valence-band top, the study from r²SCAN's energies, in HSE06's gap of 5.6 eV, has (+2/0) at 4.08 eV; (0/−2) at 4.80 eV. That puts (+2/0) 1.52 eV and (0/−2) 0.80 eV below HSE06's conduction-band bottom.", "At a charge of +2, it has 4 N at 1.68 Å, where Al had 4 N at 1.89 Å. At a charge of 0, it has 3 N at 1.76 Å, where Al had 4 N at 1.89 Å (of which 1 N is now 2.84 Å away), and one N atom has moved 0.8 Å away from the defect's site. At a charge of −2, it has 2 N at 1.82 Å, where Al had 4 N at 1.89 Å (of which 2 N are now 2.66 to 2.88 Å away), and lies 0.6 Å off the site, and one N atom has moved 0.8 Å away from the defect's site. At a charge of −4, it has 1 N at 1.87 Å, where Al had 4 N at 1.89 Å (of which 3 N are now 2.44 to 2.92 Å away), and lies 0.8 Å off the site, and one N atom has moved 0.8 Å away from the defect's site.", "The defect's own relaxation in DD-RSH-CAM gained 0.02 eV at +2, 0.01 eV at +1, 0.01 eV at 0, 0.02 eV at −1, 0.02 eV at −2, 0.03 eV at −3 and 0.01 eV at −4.", "The following capture's numbers are only for information, and aren't settled, since one of its two states isn't counted as stable. At a charge of −2 the defect can capture a hole from the valence-band top, which frees 5.20 eV. The atoms then move, by 1.5 amu^½ Å in mass-weighted distance, and give 0.89 eV to phonons, so the emission peaks at 4.31 eV. Of that relaxation, 0.22 eV is the correction for the cell's size, mostly for the ions' polarisation beyond it. The motion and its forces are only those within the cell. By the forces that set off that motion, the phonons' mean energy is 74 meV, and so the Huang–Rhys factor is 12. That makes the band 0.60 eV wide at half its height in the cold, and 0.64 eV at 300 K. The two states' parabolas cross 5.3 eV up, which is the classical barrier to capture without light. Any error in DD-RSH-CAM's gap passes into these energies. This capture is at the level (−1/−2), 5.20 eV above the valence-band top and 1.27 eV below the conduction-band bottom. That isn't among the levels above, since the state at a charge of −1 misses being stable by 0.20 eV where it comes nearest. In that state, with one unpaired electron and 76% of the atoms' spin on one P and one N, it has 2 N at 1.75 Å, where Al had 4 N at 1.89 Å (of which 2 N are now 2.52 to 2.70 Å away), and lies 0.5 Å off the site, and one N atom has moved 0.8 Å away from the defect's site.", "That near the conduction-band bottom, and at so high a charge, (−2/−4) may not lie in the gap at all, given the error of the correction for the cell's size.", "The functionals r²SCAN, HSE06 and DD-RSH-CAM agree that this defect can turn positive (a donor level) or negative (an acceptor level), but not on its charges: in r²SCAN it is stable at a charge of +2, 0 and −2; in HSE06 and DD-RSH-CAM at +2, 0, −2 and −4. A level counts here however deep it is, and needn't dope the crystal. Further charges may be stable in DD-RSH-CAM. Of the levels that can be compared, (0/−2) differs most: r²SCAN, HSE06 and DD-RSH-CAM put it 86%, 85% and 83% of the way up their gaps, and differ by 3% of the gap. These results aren't independent: each hybrid starts from r²SCAN's structures and spins and tries no other charge, and r²SCAN takes HSE06's band edges.", "Across a series of dopants on Al's site in this crystal, r²SCAN, HSE06 and DD-RSH-CAM mostly agree on the trend of the levels that all three give as values. Among 11 dopants, 52 pairs of those levels have the same charges and lie at least 5% of the gap apart in some functional, and all three put 49 of these pairs in the same order. That leaves out any level that one of them doesn't settle, on which they may agree less. On whether a dopant can turn positive, negative, both or neither anywhere in the gap, they agree for 10 of the 13 whose stable charges all three give.", "The remaining notes are on the crystal's structure and ground state.", "Only estimates put some other structures of this formula higher, so one may still be lower. They rest partly on a stored DFT result in our DFT code's r²SCAN, and partly on structures that a learned potential relaxed, and DFT didn't."]}, "run_times": {"this_property": ["Our DFT code, r²SCAN DFPT permittivity and Born charges with their ground state (4 atoms, 320 k-points, further k-points of its own for the field's response): 12 s on 4 vCPUs (Intel Xeon).", "Our DFT code, RPA@r²SCAN dielectric matrix at one q-point with its ground state (4 atoms, 18 k-points, 374 empty bands, 150 eV screening cutoff): 3 s on 4 vCPUs (AMD EPYC).", "Our DFT code, DD-RSH-CAM single point (4 atoms, 144 k-points): 3 s on 16 vCPUs (AMD EPYC).", "Our DFT code, r²SCAN single point (4 atoms, 320 k-points): 4 s on 4 vCPUs (AMD EPYC).", "Our DFT code, HSE06 single point (4 atoms, 144 k-points): 3 s on 16 vCPUs (AMD EPYC).", "Our DFT code, r²SCAN single point with band energies (4 atoms, 600 k-points, bands at 4 k-points): 4 s on 4 vCPUs (AMD EPYC).", "Our DFT code, r²SCAN DFPT Γ-point phonons, permittivity and Born charges with their ground state (4 atoms, 320 k-points, further k-points of its own for the field's response): 8 s on 4 vCPUs (Intel Xeon).", "pydefect, finite-size charge corrections, 42 runs: 1 to 5 s each on 4 vCPUs, summing to 95 s.", "Its runs, timed or not, include those on the perfect crystal, and the semilocal search for the defect's structures."]}}